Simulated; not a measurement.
{"formula": "Ag6Au5Ga", "space_group": "Immm", "property": "Bader charges", "method": {"name": "r²SCAN, with Bader's analysis of the density", "program": "our DFT code", "known_error": "In our tests on over 100 crystals, our DFT code's and VASP's mean charges of an element differed by 0.01 e in the median, and by about 0.3 e at most, in perchlorates, where our DFT code's match a calculation with all the electrons."}, "notes": ["Sites are numbered by element in the order of the structure's list, and are given only where an element's atoms differ by 0.05 e or more.", "A Bader charge is not an oxidation state: in a salt it's usually smaller, and in an alloy it also counts how the atoms share the space.", "Our own script averages the atoms' charges, and gives any maximum of the density on a bond between two like atoms of a non-metal or metalloid to those atoms.", "Electrons between the atoms, as in an electride, count as an atom's unless the density has a maximum there.", "The values leave out spin–orbit coupling."], "structure": {"cell": {"a": 4.012, "b": 8.493, "c": 12.157}, "sites": [["Ag", "4g", 0, 0.2453, 0], ["Ag", "8l", 0, 0.2514, 0.333], ["Au", "2b", 0, 0.5, 0.5], ["Au", "4i", 0, 0, 0.1703], ["Au", "4j", 0.5, 0, 0.3433], ["Ga", "2c", 0.5, 0.5, 0]], "relaxed_in": "r²SCAN", "starting_structure": "a calculated one from the Alexandria database"}, "values": {"mean_charges_e": {"Ag": 0.16, "Au": -0.29, "Ga": 0.5}, "charges_of_unlike_sites_e": {"Au1": -0.23, "Au2": -0.23, "Au3": -0.39}, "mean_basin_volumes_Å3": {"Ag": 16.1, "Au": 19.3, "Ga": 14.3}}, "ground_state": {"method": "r²SCAN", "program": "our DFT code", "energy_above_hull_meV_per_atom": 25, "magnetic_order": "none"}, "run_times": {"this_property": ["Our DFT code, r²SCAN single point with Bader charges (12 atoms, 432 k-points): 14 s on 16 vCPUs (AMD EPYC)."]}}